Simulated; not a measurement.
{"formula": "Re3B", "space_group": "Cmcm", "property": "the elastic constants, and the bulk, shear and Young's moduli", "method": {"name": "small strains, starting from the crystal as relaxed in r²SCAN", "program": "VASP 6.6.1", "run_in": "r²SCAN", "as_run": ["VASP strained the relaxed crystal, in r²SCAN."], "by_quantity": ["elastic constant C₁₁, elastic constant C₁₂, elastic constant C₁₃, elastic constant C₃₃, elastic constant C₄₄, elastic constant C₆₆: r²SCAN; from a calculation that gave no moduli"], "in_general": "The cell is strained slightly along each independent direction, its atoms are relaxed, and the elastic constants are read from the stresses, in the ground state's own method and magnetic order. The moduli are Hill's means for a dense polycrystal at 0 K. They say how a perfect crystal gives at first, and nothing of when it yields or breaks. Our DFT code, VASP or ABINIT gives the forces and stresses, and our own scripts fit the constants to them. Outside our DFT code they also relax the atoms, and they correct VASP's stress for its cutoff.", "caveats": ["This is the usual orthorhombic Re₃B. A monoclinic form has been made under high pressure, of which we have no coordinates."]}, "notes": ["VASP strained the relaxed crystal, in r²SCAN."], "caution": "Some of these results are doubtful; see the notes after them.", "structure": {"cell": {"a": 2.896, "b": 9.333, "c": 7.283}, "sites": [["Re", "4c", 0, 0.0756, 0.25], ["Re", "8f", 0, 0.3666, 0.0647], ["B", "4c", 0, 0.7544, 0.25]], "relaxed_in": "r²SCAN", "starting_structure": "a measured one from the Crystallography Open Database"}, "values": {"bulk_modulus_in_GPa": null, "shear_modulus_in_GPa": null, "Young's_modulus_in_GPa": null}, "notes_on_the_results": {"notes": ["Elastic constants in GPa (atoms relaxed under strains of about 2%, x along a and y in the plane of a and b): C₁₁ = 622, C₁₂ = 282, C₁₃ = 279, C₂₂ = 622, C₂₃ = 294, C₃₃ = 594, C₄₄ = −21.8, C₅₅ = 261, C₆₆ = 243.", "The crystal is mechanically unstable, and has no moduli: the strain ε₄ lowers its energy.", "A strain moves atoms by up to 0.09 Å, so a constant may depend on the strain's size."], "on_the_method": {"caveats": ["The crystal is mechanically unstable, and has no moduli: the strain ε₄ lowers its energy."]}}, "run_times": {"this_calculation": ["The learned potential PET-OMat, finite-difference Hessian to precondition DFT's relaxation, 7 runs (8 atoms): 9 to 12 s each on 4 vCPUs (AMD EPYC), summing to 70 s.", "VASP, r²SCAN relaxation in a fixed cell for the elastic constants, 7 runs (8 atoms, 5,290 k-points): from 25 min (3 steps) to 1.8 h (5 steps) on 32 vCPUs, summing to 8.2 h.", "VASP, r²SCAN single point for the elastic constants (8 atoms, 5,290 k-points): 18 min on 16 vCPUs (AMD EPYC).", "Together these used 267 vCPU-hours."]}}